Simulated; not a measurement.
{"formula": "SrCo2(PO4)2", "space_group": "P-1", "property": "electric field gradients and quadrupole couplings", "method": {"name": "r²SCAN+U (U = 2.3 eV on Co)", "program": "dft", "known_error": "In our tests on 74 crystals, none a known magnet or with a U, 83 quadrupole couplings lay typically 10% from the measured ones, but small ones can be far off, and in four salts with nearly degenerate d orbitals Fe's Mössbauer splittings were mostly 1.6 to 3 times too large."}, "notes": ["The gradients are for atoms at rest. Vzz is the tensor's principal value of largest size. A coupling is the size of eQVzz/h, for the isotope's tabulated quadrupole moment Q (Stone, IAEA, INDC(NDS)-0833, 2021). A site's number counts its element's sites in the structure's order.", "The gradients are those of the magnetic state, whose order, uneven filling of the orbitals or slight distortion can give a site a gradient or an asymmetry that the structure's symmetry forbids. Where it makes a site's atoms differ, the largest is given. An NQR line leaves out the hyperfine field of that order, which would split it.", "The remaining notes are on the crystal's structure and ground state.", "In our tests on oxides, the gap in r²SCAN with a U missed measured ones by 0.5 eV on average, and was about as often too wide as too narrow.", "r²SCAN+U can choose the wrong magnetic order, or give one to a crystal that really has none."], "caution": "Some of these results are doubtful; see the notes after them.", "structure": {"cell": {"a": 5.02, "b": 8.661, "c": 9.294, "alpha": 114.27, "beta": 102.92, "gamma": 92.97}, "sites": [["Sr", "2i", 0.225, 0.2336, 0.0531], ["Co", "2i", 0.1592, 0.4174, 0.706], ["Co", "2i", 0.3845, 0.1082, 0.4145], ["P", "2i", 0.106, 0.7805, 0.6894], ["P", "2i", 0.3066, 0.7081, 0.187], ["O", "2i", 0.0088, 0.3347, 0.8414], ["O", "2i", 0.0092, 0.6196, 0.7066], ["O", "2i", 0.0267, 0.9355, 0.8186], ["O", "2i", 0.0695, 0.2313, 0.4783], ["O", "2i", 0.3553, 0.7538, 0.0535], ["O", "2i", 0.4165, 0.7958, 0.6992], ["O", "2i", 0.423, 0.8662, 0.3588], ["O", "2i", 0.4406, 0.5568, 0.2007]], "relaxed_in": "r²SCAN+U (U = 2.3 eV on Co)", "starting_structure": "a calculated one from the Materials Project"}, "values": {"sites": {"Sr": {"Vzz_1e21_V_per_m2": 4.26, "asymmetry": 0.92, "isotope": "87Sr", "quadrupole_coupling_size_MHz": 31.4, "highest_NQR_line_MHz": 4.86}, "Co1": {"Vzz_1e21_V_per_m2": 2.15, "asymmetry": 0.83, "Vzz_axis": "at 45° to its shortest bond (to O)", "isotope": "59Co", "quadrupole_coupling_size_MHz": 21.8, "highest_NQR_line_MHz": 4.33}, "Co2": {"Vzz_1e21_V_per_m2": 5.44, "asymmetry": 0.98, "isotope": "59Co", "quadrupole_coupling_size_MHz": 55.2, "highest_NQR_line_MHz": 10.6}, "P1": {"Vzz_1e21_V_per_m2": 1.87, "asymmetry": 0.62}, "P2": {"Vzz_1e21_V_per_m2": -2.7, "asymmetry": 0.78}, "O1": {"Vzz_1e21_V_per_m2": 8.31, "asymmetry": 0.51, "isotope": "17O", "quadrupole_coupling_size_MHz": 5.14, "highest_NQR_line_MHz": 1.48}, "O2": {"Vzz_1e21_V_per_m2": 9.31, "asymmetry": 0.32, "isotope": "17O", "quadrupole_coupling_size_MHz": 5.76, "highest_NQR_line_MHz": 1.7}, "O3": {"Vzz_1e21_V_per_m2": 7.76, "asymmetry": 0.28, "isotope": "17O", "quadrupole_coupling_size_MHz": 4.8, "highest_NQR_line_MHz": 1.42}, "O4": {"Vzz_1e21_V_per_m2": 7.95, "asymmetry": 0.79, "isotope": "17O", "quadrupole_coupling_size_MHz": 4.92, "highest_NQR_line_MHz": 1.35}, "O5": {"Vzz_1e21_V_per_m2": 7.98, "asymmetry": 0.16, "isotope": "17O", "quadrupole_coupling_size_MHz": 4.94, "highest_NQR_line_MHz": 1.47}, "O6": {"Vzz_1e21_V_per_m2": 8.91, "asymmetry": 0.41, "isotope": "17O", "quadrupole_coupling_size_MHz": 5.51, "highest_NQR_line_MHz": 1.6}, "O7": {"Vzz_1e21_V_per_m2": 8.4, "asymmetry": 0.67, "isotope": "17O", "quadrupole_coupling_size_MHz": 5.2, "highest_NQR_line_MHz": 1.45}, "O8": {"Vzz_1e21_V_per_m2": 8.88, "asymmetry": 0.5, "isotope": "17O", "quadrupole_coupling_size_MHz": 5.5, "highest_NQR_line_MHz": 1.58}}}, "ground_state": {"method": "r²SCAN+U", "program": "dft", "energy_above_hull_meV_per_atom": 0, "magnetic_order": "ferrimagnetic"}, "notes_on_the_results": {"notes": ["By Löwdin's projections, Co1's d orbitals hold 7.22 electrons, and dxy + dx²−y² − (dxz + dyz)/2 − dz² is +0.03, with z along the axis of Vzz; Co2's d orbitals hold 7.23 electrons, and dxy + dx²−y² − (dxz + dyz)/2 − dz² is +0.16, with z along the axis of Vzz. These counts move charge from anions to cations, so they compare only between sites with like neighbours, and to about 0.03 electron. A positive imbalance makes Vzz more positive, but uneven p orbitals, which aren't counted, often outweigh it.", "Where the asymmetry is near 1, Vzz's sign and axis say little.", "The remaining notes are on the crystal's structure and ground state.", "Its opposed Co moments are equal, as in an antiferromagnet, and it counts as ferrimagnetic only because no symmetry relates their sites.", "The electrons with a U may settle in several states, and this is the lowest that a search found in this cell."]}, "run_times": {"this_property": ["r²SCAN+U single point with electric field gradients (26 atoms, 128 k-points, spin-polarised): 75 s on 16 vCPUs (AMD EPYC).", "r²SCAN+U single point (26 atoms, 128 k-points, spin-polarised): 94 s on 16 vCPUs (AMD EPYC).", "Together these used 45 vCPU-minutes."]}}